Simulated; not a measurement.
{"material": "amorphous Al₃₀Si₃₀Y₂₆P₁₄ oxide", "nominal_atomic_percent": {"Al": 10.75, "O": 64.16, "P": 5.02, "Si": 10.75, "Y": 9.32}, "how_its_cells_were_made": "The learned potential PET-MAD-S 1.6 cooled 6 melts of about 101 atoms (starting temperature 3800 to 4400 K) at 84 to 97 K/ps, with its pressure corrected to DFT's, to 45% of their starting temperature, and then to 300 K in a few ps. VASP, in r²SCAN+rVV10 without spin, then relaxed each glass's atoms and volume at 0 K. Springs kept the hot anions from pairing. So fast a quench leaves more disorder than a real glass has, and the composition may really crystallise or unmix.", "cells": 6, "density": {"method": "The volume that VASP's r²SCAN+rVV10 gave after the learned potential's quench.", "known_error": "It was 4% from the measured density (root mean square) in 45 oxide glasses and dense films.", "g_per_cm3": 3.33}, "thermal_conductivity": {"method": "Calculated by the harmonic theory of Allen and Feldman, in r²SCAN+rVV10 without spin, by our plane-wave PAW DFT code. That relaxed each cell's atoms again at its volume, to 0.003 eV/Å, and found its force constants by perturbation theory, at 500 eV and Γ. They were interpolated to 4×4×4 wavevectors, with the long-ranged forces of the Born charges. A mode's diffusivity sums its couplings to the others by the heat flux, and we gave that sum's delta function a Gaussian's standard deviation of 1.3 to 1.4 meV, which is four spacings of the lower half of the modes. The modes have Bose–Einstein statistics, and the structure is frozen at every temperature. Anharmonicity, the long free paths of sound waves, any electrons' heat and a film's interfaces are left out.", "known_error": "It usually reads low, and it failed its check on films. For about 55 bulk oxide glasses at room temperature, it gave a median 0.8 of the measured value, and 0.65 to 1.1 for eight in ten. About a quarter of those were measured as diffusivities, which we multiplied by our own heat capacities. For 19 oxide and nitride films the median was 0.8 too, but that range was 0.5 to 1.6, and it predicted the changes between one laboratory's films no better than assuming none. In–Zn and In–Ga–Zn oxides read 0.45 to 0.75, and no oxide of Hf or Zr could be checked. Other temperatures are nearly unchecked, and the cold values can be much lower still, as Si₃N₄'s was at 100 K.", "numerical_tests": "In tests on three to fourteen oxide cells each, other k-points, a higher cutoff or HSE06 moved the value at 300 K by under 2%. Twice the atoms moved Al₂O₃'s by 2%, and SiO₂'s by −1 ± 8%. VASP's force constants, with our own sum, agreed within 3% in two cells.", "at_300_k_w_per_m_k": 0.763, "its_standard_error_over_the_cells": 0.02, "by_cell_at_300_k_w_per_m_k": {"1": 0.713, "2": 0.809, "3": 0.788, "4": 0.738, "5": 0.795, "6": 0.734}, "thermal_diffusivity_at_300_k_mm2_per_s": 0.368, "by_temperature_w_per_m_k": {"100 K": 0.395, "150 K": 0.539, "200 K": 0.639, "250 K": 0.71, "300 K": 0.763, "400 K": 0.833, "500 K": 0.875, "600 K": 0.902}}, "minimum_thermal_conductivity": {"method": "Cahill and Pohl's formula, for comparison, with the speeds of sound from Voigt's averages of VASP's r²SCAN+rVV10 elastic constants. For those a learned potential proposed how the ions follow a strain.", "known_error": "For about 75 oxides and nitrides, the value at 300 K was a median 1.0 times the measured one, and 0.7 to 1.6 for eight in ten. Such cells' Young's moduli average about a fifth under the measured ones, so the speeds are probably a tenth low.", "longitudinal_and_transverse_speeds_km_per_s": [5.79, 3.19], "at_300_k_w_per_m_k": 1.1, "at_high_temperature_w_per_m_k": 1.2}, "thermodynamics": {"method": "Our harmonic sums over the same r²SCAN+rVV10 modes of our DFT code, at constant volume.", "known_error": "They weren't checked against measurements. They leave out anharmonicity, expansion, the glass transition and the configurational entropy.", "heat_capacity_j_per_g_k": {"100 K": 0.233, "150 K": 0.361, "200 K": 0.467, "250 K": 0.552, "300 K": 0.621, "400 K": 0.721, "500 K": 0.786, "600 K": 0.829}, "vibrational_entropy_at_300_k_j_per_k_and_mole_of_atoms": 15.8, "zero_point_energy_mev_per_atom": 91.1}, "vibrations": {"method": "Our sums over the same harmonic r²SCAN+rVV10 modes and Allen–Feldman diffusivities of our DFT code, with the cells pooled. A participation ratio is 1 where all atoms share a mode's energy equally.", "known_error": "They weren't checked against measurements. In four cells of various glasses, VASP's wavenumbers agreed within about 5 cm⁻¹ (root mean square). So small a cell describes the lowest band poorly, and overstates a localised mode's participation ratio.", "columns": ["per cent of the modes", "their mean diffusivity in mm²/s", "per cent of the conductivity at 300 K", "their mean participation ratio at Γ", "per cent of the infrared intensity at Γ, by the Born charges of every cell"], "by_wavenumber_per_cm": {"0 to 100": [6.1, 0.756, 19.2, 0.29, 0.6], "100 to 200": [14.7, 0.506, 29.9, 0.38, 2.9], "200 to 300": [14.5, 0.37, 19.9, 0.44, 6.1], "300 to 400": [12.1, 0.294, 11.9, 0.4, 6.4], "400 to 500": [11.5, 0.251, 8.3, 0.38, 10.4], "500 to 600": [8.9, 0.214, 4.7, 0.32, 8.3], "600 to 700": [6.8, 0.2, 2.7, 0.27, 7.4], "700 to 800": [5.6, 0.157, 1.4, 0.19, 7.5], "800 to 900": [4.1, 0.109, 0.5, 0.09, 10.7], "900 to 1000": [5.4, 0.106, 0.5, 0.1, 12.5], "1000 to 1100": [5.9, 0.152, 0.6, 0.12, 15.4], "1100 to 1200": [3.6, 0.182, 0.3, 0.09, 9.0], "1200 to 1300": [0.8, 0.147, 0.0, 0.04, 2.8]}}, "dielectric_response": {"method": "Perturbation theory in r²SCAN+rVV10 by our DFT code, on a shifted 2×2×2 mesh, with the ions' part from the harmonic modes at Γ. One soft mode can dominate that part in a cell, so these are medians over every cell.", "known_error": "These weren't themselves checked against measurements. In 356 oxide cells both constants were a median 2% above those of a method in VASP, whose static constant erred by about 25% against measured oxides. That one was 1.6 to 1.8 times too high for five of nine films with much La or Zr, and only 0.4 to 0.6 of the four highest measured constants, those of Nb₂O₅, SrTa₂O₆, LaLuO₃ and a bismuth borate.", "electronic_dielectric_constant": 2.74, "static_dielectric_constant": 8.11, "mean_born_charges_e": {"Al": 2.74, "O": -1.8, "P": 3.52, "Si": 3.22, "Y": 3.62}}, "run_times": ["r²SCAN+rVV10 relaxation, perturbation theory with a field and Allen–Feldman sums in our DFT code, 6 runs (98 to 103 atoms): 382 to 497 s each on 16 vCPUs (AMD EPYC)."]}